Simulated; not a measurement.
{"formula": "KSbClF3", "space_group": "Pbca", "property": "electric field gradients and quadrupole couplings", "method": {"name": "r²SCAN", "program": "dft", "known_error": "In our tests on 74 crystals, 83 quadrupole couplings of various elements lay typically 10% from the measured ones, and within 25% four times in five, though small ones can be far off."}, "notes": ["The gradients are for atoms at rest. Vzz is the tensor's principal value of largest size. A coupling is the size of eQVzz/h, for the isotope's tabulated quadrupole moment Q (Stone, IAEA, INDC(NDS)-0833, 2021). A site's number counts its element's sites in the structure's order.", "Spin–orbit coupling is left out, which can move the gradients at and beside Sb. In our tests it moved some heavy elements' by next to nothing, and Bi's in Bi₂Se₃ by over half.", "The remaining notes are on the crystal's structure and ground state.", "The gap of a halide in r²SCAN is typically 25 to 35% too narrow, by our tests.", "With spin–orbit coupling a gap in r²SCAN is usually too narrow, so it needn't be nearer the real one than the gap without."], "caution": "The crystal's structure or ground state is in some doubt; see the notes after the results.", "values": {"sites": {"K": {"Vzz_1e21_V_per_m2": -1.61, "asymmetry": 0.47, "isotope": "39K", "quadrupole_coupling_size_MHz": 2.35, "highest_NQR_line_MHz": 1.22}, "Sb": {"Vzz_1e21_V_per_m2": -35.0, "asymmetry": 0.07, "isotope": "121Sb", "quadrupole_coupling_size_MHz": 459, "highest_NQR_line_MHz": 138}, "Cl": {"Vzz_1e21_V_per_m2": -1.08, "asymmetry": 0.47, "Vzz_axis": "at 76° to its shortest bond (to Sb)", "isotope": "35Cl", "quadrupole_coupling_size_MHz": 2.13, "highest_NQR_line_MHz": 1.1}, "F1": {"Vzz_1e21_V_per_m2": 11.6, "asymmetry": 0.09}, "F2": {"Vzz_1e21_V_per_m2": 11.5, "asymmetry": 0.01}, "F3": {"Vzz_1e21_V_per_m2": 11.7, "asymmetry": 0.1}}}, "structure": {"cell": {"a": 7.997, "b": 8.076, "c": 14.715}, "sites": [["K", "8c", 0.1814, 0.1964, 0.059], ["Sb", "8c", 0.1287, 0.0036, 0.3246], ["Cl", "8c", 0.0165, 0.1304, 0.8554], ["F", "8c", 0.1096, 0.7332, 0.8535], ["F", "8c", 0.1131, 0.4972, 0.1505], ["F", "8c", 0.1629, 0.0342, 0.4553]], "relaxed_in": "r²SCAN", "starting_structure": "a calculated one from the Materials Project"}, "ground_state": {"method": "r²SCAN", "program": "dft", "energy_above_hull_meV_per_atom": 0, "magnetic_order": "none"}, "notes_on_the_results": {"notes": ["By Löwdin's projections, Cl's p orbital along the axis of Vzz holds 1.89 electrons, and the two across it 1.86 each on average. These counts move charge from anions to cations, so they compare only between sites with like neighbours, and to about 0.03 electron. In our tests an imbalance of under 0.2 electron followed the gradient poorly.", "The remaining notes are on the crystal's structure and ground state.", "The ground state's band edges weren't searched for again with spin–orbit coupling, so its gap with that may be too wide."]}, "run_times": {"this_property": ["r²SCAN single point with electric field gradients (48 atoms, 48 k-points): 24 s on 16 vCPUs (AMD EPYC).", "r²SCAN single point (48 atoms, 48 k-points): 38 s on 16 vCPUs (AMD EPYC).", "Together these used 17 vCPU-minutes."]}}